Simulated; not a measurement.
{"formula": "ZnBr2", "space_group": "I4_1/acd", "property": "relaxed structure and ground state", "method": {"name": "optB88-vdW", "program": "VASP 6.6.1", "in_general": "The crystal is relaxed with density functional theory in VASP, a plane-wave PAW code, using optB88-vdW, a nonlocal van der Waals functional, with spin. DFT starts from a learned potential's guess (PET-MAD or PET-OMat) where that lies near the starting structure, and from the starting structure too where the guess goes far. A few collinear magnetic orders are tried wherever a moment survives, and the relaxation keeps the starting symmetry unless such an order lowers it. All this is at 0 K, for perfectly ordered crystals, without zero-point energy, spin–orbit coupling or a Hubbard U. VASP gives the energies, forces and stresses, and our own optimiser moves the atoms and the cell, with the stress corrected for the finite cutoff."}, "values": {"volume_Å3_per_atom": 29.03, "density_g_per_cm3": 4.29, "formation_energy_eV_per_atom": -0.897, "band_gap_eV": 2.89, "least_direct_gap_eV": 2.89, "magnetic_order": "none"}, "structure": {"origin_choice": 2, "cell": {"a": 11.238, "c": 22.064}, "sites": [["Zn", "32g", 0.1181, 0.1245, 0.3127], ["Br", "16d", 0, 0.25, 0.0046], ["Br", "16e", 0.2477, 0, 0.25], ["Br", "32g", 0.0061, -0.0042, 0.8754]], "relaxed_in": "optB88-vdW", "starting_structure": "a measured one from the Crystallography Open Database", "before_relaxation": {"space_group": "I4_1/acd", "origin_choice": 2, "cell": {"a": 11.389, "c": 21.773}, "sites": [["Zn", "32g", 0.1112, 0.1243, 0.3123], ["Br", "16d", 0, 0.25, 0.0043], ["Br", "16e", 0.2366, 0, 0.25], ["Br", "32g", 0.0135, 0.0028, 0.8754]]}}, "measured": ["Measured at an unlisted temperature: a = 11.389 Å and c = 21.773 Å (Zeitschrift für Kristallographie 166, 189, 1984; COD 8104393). The relaxed volume is 1.3% smaller. In the measured cell, the relaxed fractional coordinates put every atom within 0.13 Å of its measured place."], "notes_on_the_results": {"notes": ["Relaxed ZnBr₂: space group I4_1/acd, 48 atoms in the primitive cell, 29.03 Å³ per atom, 4.29 g/cm³", "Neighbours: Zn has 4 Br (2 at 2.44 and 2 at 2.45 Å) [ZnBr₄ tetrahedron, angles 105 to 112°]. Br1 has 2 Zn at 2.44 Å (105° apart). Br2 has 2 Zn at 2.45 Å (107° apart). Br3 has 2 Zn at 2.44 and 2.45 Å (105° apart). The shortest Zn–Zn distance is 3.87 Å.", "DFT ends in this structure both from the starting structure and from a learned potential's guess.", "Formation energy: −0.897 eV per atom, from hcp Zn (space group P6_3/mmc) and solid Br₂ (space group Cmce).", "Magnetism: no moments survive from a start with parallel spins.", "Band gap (optB88-vdW): 2.89 eV, direct, at Γ."]}, "run_times": {"this_calculation": ["The learned potential PET-MAD, first guess at the structure, which DFT may not use (48 atoms): 23 s on 4 vCPUs (AMD EPYC).", "VASP, optB88-vdW single point, 3 runs (48 atoms): from 6.5 min (9 k-points, spin-polarised, light settings) to 11 min (16 k-points) on 32 vCPUs, summing to 25 min.", "The learned potential PET-OMat, finite-difference Hessian to precondition DFT's relaxation, 3 runs (48 atoms): 8 to 13 s each on 4 vCPUs (AMD EPYC), summing to 30 s.", "VASP, optB88-vdW relaxation, 3 runs (48 atoms): from 15 min (4 k-points, 4 steps) to 44 min (9 k-points, 11 steps) on 32 vCPUs, summing to 86 min.", "VASP, optB88-vdW single point with band energies (48 atoms, 9 k-points, bands at 23 k-points): 16 min on 32 vCPUs (Intel Xeon).", "Together these used 68 vCPU-hours."]}}